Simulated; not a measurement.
{"formula": "Sc5IrIn4", "space_group": "P4/mmm", "property": "surface energy and work function", "of": {"face": "(0 0 1)", "terminations": ["Sc, with Ir at 1.65 Å beneath it as cut", "In, with Sc at 2.17 Å, In at 4.38 Å, Sc at 6.57 Å, In at 8.77 Å and Sc at 10.98 Å beneath it as cut"]}, "method": {"name": "r²SCAN on a slab", "program": "dft", "known_error": "In our r²SCAN tests on four faces of Fe and Ni, work functions were 0.25 to 1.0 eV too low, and Fe's mean surface energy matched measurement; other magnets' are untested."}, "notes": ["The slab was started in the crystal's magnetic order, and no other was tried at the face.", "The surface stress is rough: in our test on one face of a metal, it went from 0.8 to 1.9 N/m with the mesh and the thickness.", "The moments are sizes, for each element's outermost atoms, however deep those lie. Each is within a sphere whose radius is about 0.4 of its atom's shortest bond, so a change in that bond at the face changes the value by that alone.", "The cut breaks 39.7 Sc–In (3.20 Å) bonds per nm², for the two new faces together.", "The slab's two sides differ, so its energy and stress are their means, and any pair of numbers is in the order of the terminations.", "The slab is bare and stoichiometric. A learned potential (PET-OMat) chose its cut and starting positions, from which r²SCAN relaxed it, with its middle held. A reconstruction may have been missed, and no other thickness was tried.", "The values leave out spin–orbit coupling.", "The remaining notes are on the crystal's structure and ground state.", "r²SCAN can give a metal moments that are too large, or that the real one lacks, and can choose the wrong order."], "caution": "The crystal's structure or ground state is in some doubt; see the notes after the results.", "values": {"mean_surface_energy_J_per_m2": 1.37, "work_function_eV": [3.62, 4.03], "mean_tensile_surface_stress_averaged_over_directions_N_per_m": -0.3, "outer_atoms_move_out_from_slab_middle_A": [{"Sc": -0.08}, {"In": -0.08}], "moment_within_spheres_of_topmost_atoms_μB": [{"Sc": 0.04}, {"Sc": 0.43}], "their_moment_within_spheres_in_the_crystal_μB": [{"Sc": 0.01}, {"Sc": 0.4}]}, "structure": {"cell": {"a": 3.174, "c": 21.013}, "sites": [["Sc", "1a", 0, 0, 0], ["Sc", "2g", 0, 0, 0.2096], ["Sc", "2g", 0, 0, 0.4215], ["Ir", "1d", 0.5, 0.5, 0.5], ["In", "2h", 0.5, 0.5, 0.1045], ["In", "2h", 0.5, 0.5, 0.3128]], "relaxed_in": "r²SCAN", "starting_structure": "a calculated one from the Alexandria database", "slab": {"atoms": 10, "thickness_A": 21.0, "surface_cell": {"a": 3.17, "b": 3.17, "gamma": 90.0}}}, "ground_state": {"method": "r²SCAN", "program": "dft", "energy_above_hull_meV_per_atom": 4, "magnetic_order": "ferrimagnetic", "kind_of_order_is_decided_in_this_method": false}, "notes_on_the_results": {"notes": ["The remaining notes are on the crystal's structure and ground state.", "The magnetic order is undecided, since the lowest states are too close to rank with confidence."]}, "run_times": {"this_property": ["The learned potential PET-OMat, first guess at the structure, which DFT may not use (10 atoms): 7 s on 4 vCPUs (AMD EPYC).", "The learned potential PET-OMat, screening and relaxations of candidate slabs, 4 runs: from 30 s (at most 96 atoms, 1 face) to 2.4 min (at most 96 atoms, 14 faces) on 16 vCPUs (AMD EPYC), summing to 4.4 min.", "r²SCAN relaxation in a fixed cell, 4 runs (spin-polarised, cell with vacuum): from 21 s (10 atoms, 144 k-points, 5 steps) to 7.2 min (50 atoms, 24 k-points, 6 steps) on 16 vCPUs, summing to 17 min.", "r²SCAN single point, 7 runs (spin-polarised): from 20 s (10 atoms, 1,296 k-points) to 5.1 min (50 atoms, 54 k-points, cell with vacuum) on 16 vCPUs, summing to 17 min.", "Together these used 10 vCPU-hours.", "These runs were for 4 cuts of its faces together."]}}